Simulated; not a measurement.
{"formula": "YZn4Si2", "space_group": "Cmmm", "property": "relaxed structure and formation energy", "method": {"name": "r²SCAN", "program": "dft", "known_error": "On alloys and other crystals with few anions or none in our tests, it missed measured formation enthalpies by 0.05 eV per atom and volumes by 1.5% on average. Its competing phases and elements may have used any of our builds. Put on one zero, their energies agreed within 0.13 meV per atom in nine of ten, but about one magnetic run in fifty ended in another state."}, "notes": ["A learned potential took the relaxation's first steps, and DFT finished it. No distortion of lower symmetry was looked for, except any that an order of spins or orbitals brings, so the crystal may be unstable against one.", "The hull is built from a list of measured and predicted phases of these elements, in the same method. Most of those were relaxed by a learned potential and then loosely by DFT, which in a few left the potential's cell as it was.", "In our tests the cohesive energies of 22 transition metals missed by 0.4 eV per atom on average, and a compound carries its elements' errors in proportion.", "The states at the Fermi level are averaged over about 0.1 eV.", "A label such as Zn1 counts that element's sites, in the structure's order.", "The formation energy is relative to hcp Y (ferromagnetic in r²SCAN, unlike the real metal; the moments lower that metal by about 40 meV per Y atom), hcp Zn and diamond Si.", "Our list of phases has no other structure of this formula, so none was compared."], "caution": "Some of these results are doubtful; see the notes after them.", "structure": {"cell": {"a": 3.975, "b": 14.554, "c": 3.971}, "sites": [["Y", "2a", 0, 0, 0], ["Zn", "4i", 0, 0.3111, 0], ["Zn", "4j", 0, 0.1838, 0.5], ["Si", "4j", 0, 0.4193, 0.5]], "relaxed_in": "r²SCAN", "before_relaxation": {"source": "a calculated one from the Alexandria database", "space_group": "Cmmm", "cell": {"a": 3.992, "b": 14.856, "c": 3.979}, "sites": [["Y", "2a", 0, 0, 0], ["Zn", "4i", 0, 0.3123, 0], ["Zn", "4j", 0, 0.183, 0.5], ["Si", "4j", 0, 0.421, 0.5]]}}, "values": {"formation_energy_eV_per_atom": -0.256, "energy_above_hull_meV_per_atom": 91, "cohesive_energy_eV_per_atom": 3.02, "band_gap_eV": 0.0, "states_at_fermi_level_per_eV_per_atom": 0.25, "unenhanced_sommerfeld_coefficient_mJ_per_K2_per_mol_of_atoms": 0.58, "density_g_per_cm3": 5.88, "volume_Å3_per_atom": 16.41, "magnetic_order": "none", "dimensions_of_bonding": 3, "is_polar": false, "nearest_neighbours_Å": {"Si–Si": 2.35, "Zn–Si": 2.49, "Y–Si": 3.04}, "neighbours": {"Y": "8 Si at 3.04 Å and 8 Zn (4 at 3.33 and 4 at 3.39 Å)", "Zn1": "2 Si at 2.53 Å, 8 Zn (2 at 2.67, 2 at 2.72 and 4 at 2.81 Å) and 2 Y at 3.39 Å", "Zn2": "2 Si at 2.49 Å, 8 Zn (2 at 2.72, 2 at 2.77 and 4 at 2.81 Å) and 2 Y at 3.33 Å", "Si": "1 Si at 2.35 Å, 4 Zn (2 at 2.49 and 2 at 2.53 Å) and 4 Y at 3.04 Å"}, "shortest_distances_of_other_pairs_Å": {"Y–Y": 3.97}, "lowest_mixture_of_other_formulas": [{"formula": "YZn3Si", "space_group": "I4mm", "share_of_atoms": 0.584, "formation_energy_eV_per_atom": -0.474, "structure_is_by_analogy": true}, {"formula": "Y2Zn17", "space_group": "R-3m", "share_of_atoms": 0.247, "formation_energy_eV_per_atom": -0.283, "structure_is_from": "the Materials Project"}, {"formula": "Si", "share_of_atoms": 0.169}], "energy_above_that_mixture_meV_per_atom": 91}, "notes_on_the_results": {"notes": ["In a separate calculation of its elastic constants at 0 K, a strain lowered the structure's energy, so it came out mechanically unstable. These values are for it undistorted.", "No lower state came from starting with parallel spins."]}, "run_times": {"relaxation_and_ground_state": ["The learned potential PET-MAD, first guess at the structure, which DFT may not use (7 atoms): 17 s on 4 vCPUs (AMD EPYC).", "r²SCAN single point, 5 runs (7 atoms): from 8 s (280 k-points, spin-polarised, light settings) to 17 s (800 k-points) on 4 vCPUs (AMD EPYC), summing to 55 s.", "r²SCAN relaxation, 2 runs (7 atoms, 5 steps): 8 s (336 k-points) and 13 s (800 k-points) on 16 vCPUs (AMD EPYC).", "r²SCAN single point with band energies (7 atoms, 400 k-points, bands at 302 k-points): 8 s on 16 vCPUs (AMD EPYC).", "Together these used 13 vCPU-minutes."]}}